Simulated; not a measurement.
{"formula": "PdPt5B3", "space_group": "C2/m", "property": "plasma frequency and Fermi velocity", "method": {"name": "r²SCAN", "program": "The DFT code and BoltzTraP2 26.3.1", "known_error": "In our tests on 28 metals, its plasma frequencies missed the measured ones by 13% in the median and were mostly too high, most of all in the magnets Fe and FeSn, at 1.7 and 2.6 times the measured."}, "notes": ["BoltzTraP2 interpolated the bands from 1769 irreducible k-points. The sums over the Fermi surface are at 300 K, without spin–orbit coupling. The plasma frequency is Drude's, unscreened. All electrons are taken to have one mean free path λ, which isn't calculated. Correlations that make electrons heavier are left out."], "values": {"plasma_frequency_eV": 4.93, "rms_fermi_velocity_1e5_m_per_s": 6.47, "resistivity_times_mean_free_path_1e-16_ohm_m2": 13.7, "lowest_plasma_frequency_eV": 3.17, "highest_plasma_frequency_eV": 5.65, "resistivity_times_mean_free_path_along_best_axis_1e-16_ohm_m2": 10.8, "resistivity_times_mean_free_path_along_worst_axis_1e-16_ohm_m2": 27.2}, "structure": {"cell": {"a": 7.111, "b": 7.013, "c": 9.613, "beta": 90.58}, "sites": [["Pd", "4i", 0.2061, 0, 0.1689], ["Pt", "4g", 0, 0.3011, 0], ["Pt", "4i", 0.1901, 0, 0.8358], ["Pt", "4i", 0.1989, 0, 0.4972], ["Pt", "8j", 0.0161, 0.3013, 0.3321], ["B", "2a", 0, 0, 0], ["B", "2d", 0, 0.5, 0.5], ["B", "4i", 0.0061, 0, 0.6651], ["B", "4i", 0.4916, 0, 0.8341]], "relaxed_in": "r²SCAN", "starting_structure": "a calculated one from the Alexandria database"}, "ground_state": {"method": "r²SCAN", "program": "dft", "energy_above_hull_meV_per_atom": 54, "magnetic_order": "none"}, "notes_on_the_results": {"notes": ["The plasma frequency is 5.65 eV along b, 5.58 along a and 3.17 normal to the ab plane, with a root mean square of 4.93. On their own k-mesh, these sums have 0.30 states per eV and atom at the Fermi level.", "The resistivity times λ is 10.8 × 10⁻¹⁶ Ω m² along b, 11.1 at 2° from a and 27.2 at 2° from the normal to the ab plane, with a harmonic mean of 13.7."]}, "run_times": {"this_property": ["r²SCAN single point with band energies, 9 runs (18 atoms, 192 k-points): from 18 s (bands at 86 k-points) to 83 s (bands at 639 k-points) on 16 vCPUs, summing to 6.5 min.", "BoltzTraP2, band interpolation and Boltzmann transport, 4 runs (18 atoms, 6 bands): from 4 s (86 irreducible k-points) to 10 s (1,769 irreducible k-points) on 4 vCPUs (AMD EPYC), summing to 23 s.", "Together these used 1.8 vCPU-hours."]}}